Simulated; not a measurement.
{"formula": "Ag2RuBr4F2", "space_group": "C2/m", "property": "altermagnetism and spin splitting", "method": {"name": "r²SCAN+rVV10", "program": "dft", "known_error": "Its classing of a given order agreed with a second analysis for all 137 antiferromagnets in our tests, so it is as sure as the calculated order and structure."}, "notes": ["The remaining notes are on the crystal's structure and ground state.", "Without a U, the gap in r²SCAN+rVV10 of a compound with moments on an open d shell can be several times too narrow.", "r²SCAN+rVV10 can choose the wrong magnetic order, or give one to a crystal that really has none."], "caution": "The crystal's structure or ground state is in some doubt; see the notes after the results.", "values": {"is_altermagnet": false, "largest_spin_moment_within_a_sphere_μB": 1.08}, "structure": {"cell": {"a": 9.799, "b": 7.372, "c": 5.397, "beta": 92.33}, "sites": [["Ag", "4i", 0.3629, 0, 1.129], ["Ru", "2a", 0, 0, 0], ["Br", "8j", 0.1239, 0.238, 0.2468], ["F", "4i", 0.1375, 0, 0.768]], "relaxed_in": "r²SCAN+rVV10", "starting_structure": "a calculated one from the Alexandria database"}, "ground_state": {"method": "r²SCAN+rVV10", "program": "dft", "energy_above_hull_meV_per_atom": 71, "magnetic_order": "antiferromagnetic"}, "notes_on_the_results": {"notes": ["In the calculated order, spins are opposed in all of the Ru–Ru pairs at 5.40 Å and in all at 6.13 Å. The real crystal's pattern can be another.", "It isn't an altermagnet, since a translation takes one spin's atoms to the other's, which makes the two spins' bands the same at every k-point. None of the orders that were searched is one.", "The remaining notes are on the crystal's structure and ground state.", "The crystal's relaxation moved far from the starting structure.", "The ground state leaves out spin–orbit coupling, which is strong on Ru, and can change or remove the moments, and with them the order and any gap."]}}